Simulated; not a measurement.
{"material": "amorphous SiO₂/largely crystalline HfO₂ with an oxide layer of 75% Ti and 25% Eu", "family": "dipole layers between amorphous silica and largely crystalline hafnia", "design": {"dopant": "Eu", "codopant": "Ti", "share": 75}, "added_cations_1e14_per_cm2": {"Eu": 1.81, "Ti": 5.44}, "method": "Learned potentials made this structure. NEP89 quenched the two films, and PET-MAD relaxed them, and then, with every mass set to 25 u, melted the middle of the stack at 5000 K, held it at 3200 K for 4.5 ps, cooled it to 1400 K in 9 ps and then to 100 K, and relaxed it. r²SCAN in VASP at 420 eV (PAW, Γ point, dipole correction) then relaxed it for up to 12 steps, towards 0.12 eV/Å. Atoms tagged 0 stayed where the potentials put them, and those tagged 2 moved as one body. A threshold shift is the vacuum step of a blank, which is the same stack with a layer of HfO₂, less this stack's. The learned potential is poor for open 4f shells, so it melted Y in place of Eu, and only the DFT relaxation tells the two apart. There Eu is trivalent, with its 4f electrons held in the core, so their levels are left out of the gap. Our DFT code has no PAW file of Eu, Gd or Yb with 4f in the core, so VASP calculated these cells. The undoped ones are our DFT code's.", "check_against_measurements": "This method missed its check: for six elements, differences between mean shifts were 0.32 V off, where 0.25 was allowed and predicting no change gives 0.44. That supports a large change's direction, and not its size. The other quantities are unchecked. No measured shift was compared for Eu. Measured with Ti alone, in other stacks: about +0.25 V for 1 nm of its oxide (Maeng et al., Applied Physics Letters 96, 082905, 2010).", "limits": "There is no silicon channel, gate metal or fixed charge, and the layer was put at the interface by hand. The potentials have no explicit long-range electrostatics. PET-MAD's energies favour large dipoles more than r²SCAN's do, so it probably exaggerates differences between layers. The slab's free faces can set its gap. The melt's height is fixed by an assumed volume for each oxide, which the added thickness mostly repeats.", "note": "This is one small glass. Its step scatters from glass to glass by 0.6 to 1.2 V, depending on the layer, so only the mean of many is a prediction. A state's shares are of its weight inside VASP's PAW spheres, and another division would give other shares.", "zero_of_the_shifts": "The blank only adds HfO₂ to HfO₂, which should shift nothing, yet its vacuum step lies 0.26 ± 0.05 V from that of the stack with no layer, for an unknown cause. So the zero of these shifts is unsure by about that much, and those from the blank were mostly more negative than the measured ones. This layer's mean shift is negative from the blank and positive from the stack with no layer, so the calculation doesn't show which way it moves a threshold.", "threshold_shift_of_all_cells_V": {"mean": -0.197, "standard_error": 0.057, "cells": 125, "mean_from_the_stack_with_no_layer": 0.061}, "r2SCAN": {"vacuum_step_hafnia_less_silica_eV": -1.441, "slab_gap_eV": 2.872, "highest_filled_state_shares": {"O": 0.91, "Si": 0.0, "Hf": 0.08, "Ti": 0.0, "Eu": 0.0}, "lowest_empty_state_shares": {"O": 0.11, "Si": 0.0, "Hf": 0.05, "Ti": 0.84, "Eu": 0.0}, "threshold_shift_V": -0.4, "largest_force_left_eV_per_angstrom": 0.086, "dopants": {"Eu": {"effective_coordination_number": 5.06, "oxygen_bond_angstrom": 2.307, "share_of_its_oxygens_on_Si": 0.5, "share_of_its_oxygens_on_Hf": 0.7}, "Ti": {"effective_coordination_number": 4.14, "oxygen_bond_angstrom": 1.863, "share_of_its_oxygens_on_Si": 0.32, "share_of_its_oxygens_on_Hf": 0.59}}, "Si_O_Si_bridges": 40, "oxygens_on_one_Si": 16, "O_O_bonds": 0}, "structure_from_the_learned_potentials": {"cell_angstrom": [10.5, 10.5, 29.0], "elements": "O Si O Si O O Si Si O Si O Si O O O O Si O O O O Si Si O O O Si O O O O O Si O O O O Si O O O O Si O O Si Si Si O O O Si O O Si O O O O O O Si Si O O O O O Si Si Si Si O Hf O O Hf O O O Hf Hf O O O Hf O Hf O Hf O O Hf O O O O Hf O O O O O Hf Hf O O Hf Hf O O Hf Hf O Hf O O Hf O O O O O O O O Hf O Hf O Hf O O O O O O Hf O O O Hf Hf Hf O O Ti O Eu O O Ti O O Eu O Ti Ti O Ti O O Ti O O O O", "tags": "00111000011111000101011110011001010101110110101111110011011000000000001111222222211212111121222212111111212122222222212111122221112212121111211111111111111111111111111", "positions_angstrom": [[10.264, 2.8, 5.339], [2.263, 7.018, 6.883], [7.534, 5.509, 12.516], [6.639, 1.7, 13.054], [6.198, 7.937, 12.912], [3.798, 2.827, 8.128], [10.419, 5.594, 7.379], [8.931, 3.667, 5.848], [3.517, 6.931, 5.88], [5.896, 9.458, 12.506], [6.22, 2.778, 9.227], [4.61, 2.61, 9.511], [8.144, 4.143, 10.529], [4.066, 8.855, 9.802], [2.628, 7.058, 8.464], [5.298, 7.05, 7.704], [6.586, 6.3, 8.296], [5.18, 2.09, 13.632], [7.691, 7.498, 8.361], [8.849, 6.662, 10.534], [1.378, 5.684, 6.7], [0.832, 0.262, 12.584], [4.781, 2.224, 15.224], [8.907, 2.107, 9.565], [0.805, 0.285, 10.948], [4.754, 1.205, 6.187], [3.985, 2.627, 6.524], [6.135, 9.796, 10.92], [8.935, 9.472, 15.262], [5.816, 10.239, 8.157], [1.142, 0.468, 5.969], [3.699, 3.46, 15.334], [9.658, 3.0, 8.409], [9.762, 0.384, 13.015], [2.437, 2.69, 5.975], [2.302, 4.496, 12.354], [10.167, 6.987, 8.155], [7.669, 5.625, 10.922], [3.364, 6.401, 10.791], [6.866, 0.081, 13.315], [7.506, 3.908, 5.061], [1.585, 8.35, 10.426], [5.102, 10.1, 9.685], [3.308, 9.922, 7.279], [8.717, 2.527, 17.807], [5.055, 7.336, 6.117], [0.634, 9.554, 9.882], [9.078, 7.573, 9.212], [6.416, 5.887, 9.878], [6.915, 2.008, 11.514], [9.597, 9.004, 9.755], [3.596, 4.957, 11.53], [1.452, 8.335, 6.375], [1.031, 9.946, 8.376], [2.957, 7.667, 9.896], [4.392, 1.05, 9.978], [5.306, 8.948, 5.893], [4.84, 5.259, 12.529], [8.312, 6.578, 14.906], [5.923, 6.235, 5.251], [10.247, 4.506, 8.561], [1.723, 9.815, 6.954], [6.281, 4.722, 5.823], [6.855, 5.044, 7.312], [4.933, 3.802, 5.895], [8.547, 2.899, 7.23], [9.44, 5.187, 6.158], [0.447, 2.175, 7.824], [0.943, 2.064, 6.254], [4.836, 10.209, 6.852], [0.042, 9.513, 18.843], [7.52, 2.71, 10.189], [1.415, 9.298, 13.006], [2.076, 7.752, 16.937], [0.61, 6.368, 23.875], [0.605, 8.81, 23.937], [9.359, 2.422, 23.514], [2.356, 6.417, 21.916], [4.105, 6.367, 23.874], [2.357, 1.17, 21.932], [2.356, 7.663, 23.506], [9.855, 3.749, 16.743], [2.86, 5.796, 17.58], [9.356, 9.142, 22.124], [2.314, 3.764, 19.232], [5.858, 2.422, 23.514], [3.821, 0.106, 20.036], [9.44, 6.242, 19.655], [3.519, 7.123, 13.848], [2.467, 5.855, 19.714], [5.853, 6.421, 21.916], [0.131, 2.294, 19.918], [0.609, 5.005, 22.398], [2.356, 3.888, 22.117], [7.607, 8.81, 23.939], [0.607, 3.567, 23.933], [6.151, 2.353, 16.053], [9.356, 7.666, 23.507], [4.668, 2.687, 18.093], [3.948, 7.508, 20.0], [6.272, 10.49, 17.796], [5.514, 7.333, 15.705], [4.223, 5.04, 20.309], [1.961, 1.89, 19.921], [4.107, 10.257, 22.415], [1.052, 10.087, 20.02], [9.359, 6.418, 21.92], [6.743, 3.312, 17.748], [7.608, 10.258, 22.417], [5.858, 3.893, 22.119], [7.608, 1.125, 23.892], [2.357, 2.42, 23.515], [0.607, 10.257, 22.415], [9.36, 3.888, 22.115], [7.61, 5.004, 22.396], [0.61, 1.123, 23.891], [4.105, 8.808, 23.935], [8.714, 1.655, 19.768], [4.108, 1.122, 23.89], [7.846, 2.402, 13.908], [3.452, 9.206, 17.908], [9.574, 8.253, 19.29], [9.374, 0.097, 18.479], [5.858, 9.146, 22.127], [7.61, 3.567, 23.929], [5.857, 1.174, 21.932], [5.856, 7.664, 23.506], [7.692, 10.436, 20.312], [7.593, 9.315, 18.636], [8.025, 7.631, 17.216], [4.106, 5.004, 22.398], [2.356, 9.143, 22.124], [7.678, 5.444, 20.211], [9.358, 1.169, 21.934], [0.595, 5.398, 20.353], [7.605, 6.37, 23.87], [6.162, 5.165, 14.804], [3.052, 3.749, 17.361], [2.523, 9.143, 15.475], [6.059, 5.334, 17.904], [4.106, 3.565, 23.931], [8.072, 4.569, 14.2], [4.443, 0.608, 17.958], [5.817, 6.232, 19.814], [3.944, 0.966, 15.92], [7.078, 2.722, 19.62], [8.876, 0.651, 14.529], [2.357, 1.363, 18.033], [1.619, 3.515, 14.047], [10.019, 4.196, 14.64], [4.066, 3.725, 10.54], [5.309, 6.514, 13.748], [1.619, 7.641, 18.983], [6.541, 7.977, 19.496], [1.548, 0.632, 16.095], [1.358, 3.258, 16.402], [9.257, 7.775, 15.824], [6.744, 6.301, 16.313], [1.602, 1.38, 13.512], [2.963, 8.954, 19.653], [4.361, 9.774, 12.97], [0.765, 9.397, 17.381], [3.002, 8.82, 13.745], [0.474, 7.13, 15.989], [10.032, 1.478, 15.569], [9.888, 5.264, 18.005], [7.939, 4.408, 16.301]]}, "structure_after_r2SCAN": {"cell_angstrom": [10.5, 10.5, 29.0], "elements": "O Si O Si O O Si Si O Si O Si O O O O Si O O O O Si Si O O O Si O O O O O Si O O O O Si O O O O Si O O Si Si Si O O O Si O O Si O O O O O O Si Si O O O O O Si Si Si Si O Hf O O Hf O O O Hf Hf O O O Hf O Hf O Hf O O Hf O O O O Hf O O O O O Hf Hf O O Hf Hf O O Hf Hf O Hf O O Hf O O O O O O O O Hf O Hf O Hf O O O O O O Hf O O O Hf Hf Hf O O Ti O Eu O O Ti O O Eu O Ti Ti O Ti O O Ti O O O O", "tags": "00111000011111000101011110011001010101110110101111110011011000000000001111222222211212111121222212111111212122222222212111122221112212121111211111111111111111111111111", "positions_angstrom": [[10.264, 2.8, 5.339], [2.263, 7.018, 6.883], [7.558, 5.527, 12.503], [6.686, 1.762, 13.033], [6.259, 7.984, 12.887], [3.798, 2.827, 8.128], [10.419, 5.594, 7.379], [8.931, 3.667, 5.848], [3.517, 6.931, 5.88], [5.945, 9.508, 12.49], [6.236, 2.76, 9.185], [4.629, 2.616, 9.499], [8.134, 4.163, 10.485], [4.081, 8.877, 9.797], [2.628, 7.058, 8.464], [5.298, 7.05, 7.704], [6.586, 6.3, 8.296], [5.24, 2.168, 13.624], [7.691, 7.498, 8.361], [8.861, 6.672, 10.526], [1.378, 5.684, 6.7], [0.886, 0.322, 12.559], [4.884, 2.31, 15.222], [8.924, 2.109, 9.571], [0.856, 0.304, 10.924], [4.754, 1.205, 6.187], [3.985, 2.627, 6.524], [6.174, 9.819, 10.899], [9.109, 9.621, 15.23], [5.816, 10.239, 8.157], [1.142, 0.468, 5.969], [3.766, 3.511, 15.351], [9.658, 3.0, 8.409], [9.817, 0.535, 12.971], [2.437, 2.69, 5.975], [2.335, 4.546, 12.269], [10.167, 6.987, 8.155], [7.677, 5.641, 10.907], [3.441, 6.44, 10.772], [6.9, 0.141, 13.3], [7.506, 3.908, 5.061], [1.608, 8.359, 10.432], [5.119, 10.118, 9.683], [3.308, 9.922, 7.279], [8.827, 2.66, 17.766], [5.055, 7.336, 6.117], [0.65, 9.557, 9.883], [9.083, 7.586, 9.205], [6.411, 5.912, 9.884], [6.923, 2.041, 11.488], [9.612, 9.011, 9.764], [3.66, 4.992, 11.492], [1.452, 8.335, 6.375], [1.031, 9.946, 8.376], [2.981, 7.687, 9.884], [4.405, 1.064, 9.988], [5.306, 8.948, 5.893], [4.886, 5.282, 12.52], [8.379, 6.677, 14.862], [5.923, 6.235, 5.251], [10.247, 4.506, 8.561], [1.723, 9.815, 6.954], [6.281, 4.722, 5.823], [6.855, 5.044, 7.312], [4.933, 3.802, 5.895], [8.547, 2.899, 7.23], [9.44, 5.187, 6.158], [0.447, 2.175, 7.824], [0.943, 2.064, 6.254], [4.836, 10.209, 6.852], [0.14, 9.645, 18.809], [7.527, 2.721, 10.158], [1.4, 9.352, 13.044], [2.179, 7.857, 16.929], [0.726, 6.532, 23.822], [0.721, 8.974, 23.884], [9.475, 2.586, 23.461], [2.472, 6.581, 21.864], [4.221, 6.531, 23.821], [2.473, 1.334, 21.88], [2.472, 7.827, 23.453], [9.925, 3.913, 16.718], [2.948, 5.927, 17.558], [9.472, 9.306, 22.071], [2.461, 3.902, 19.227], [5.975, 2.586, 23.462], [3.904, 0.277, 19.986], [9.554, 6.387, 19.64], [3.548, 7.143, 13.838], [2.577, 5.987, 19.682], [5.969, 6.585, 21.863], [0.27, 2.408, 19.875], [0.725, 5.168, 22.346], [2.473, 4.052, 22.064], [7.724, 8.974, 23.886], [0.723, 3.73, 23.88], [6.271, 2.492, 16.017], [9.472, 7.83, 23.454], [4.792, 2.805, 18.055], [4.074, 7.654, 19.956], [6.395, 10.661, 17.775], [5.579, 7.449, 15.659], [4.339, 5.211, 20.278], [2.101, 2.036, 19.88], [4.223, 10.42, 22.362], [1.153, 10.222, 19.982], [9.476, 6.582, 21.867], [6.842, 3.445, 17.731], [7.724, 10.422, 22.364], [5.974, 4.056, 22.067], [7.724, 1.288, 23.839], [2.473, 2.583, 23.462], [0.723, 10.42, 22.362], [9.477, 4.052, 22.062], [7.726, 5.168, 22.343], [0.726, 1.286, 23.838], [4.221, 8.972, 23.882], [8.843, 1.799, 19.718], [4.224, 1.286, 23.837], [7.899, 2.495, 13.861], [3.54, 9.356, 17.869], [9.672, 8.384, 19.246], [9.483, 0.235, 18.429], [5.974, 9.31, 22.074], [7.726, 3.731, 23.876], [5.974, 1.338, 21.88], [5.972, 7.828, 23.453], [7.818, 10.584, 20.264], [7.7, 9.468, 18.595], [8.112, 7.806, 17.144], [4.223, 5.168, 22.345], [2.472, 9.306, 22.071], [7.788, 5.615, 20.185], [9.474, 1.332, 21.881], [0.71, 5.539, 20.312], [7.721, 6.533, 23.817], [6.217, 5.262, 14.808], [3.142, 3.871, 17.346], [2.651, 9.19, 15.453], [6.158, 5.462, 17.893], [4.222, 3.729, 23.878], [8.106, 4.66, 14.196], [4.555, 0.733, 17.937], [5.933, 6.386, 19.781], [4.095, 1.023, 15.906], [7.224, 2.885, 19.599], [8.965, 0.806, 14.512], [2.492, 1.558, 17.975], [1.642, 3.607, 14.012], [10.04, 4.329, 14.624], [4.138, 3.76, 10.518], [5.354, 6.569, 13.728], [1.731, 7.765, 18.974], [6.633, 8.125, 19.402], [1.679, 0.712, 16.031], [1.415, 3.485, 16.434], [9.355, 7.888, 15.758], [6.833, 6.434, 16.301], [1.704, 1.425, 13.457], [3.062, 9.091, 19.628], [4.399, 9.811, 12.935], [0.886, 9.504, 17.364], [3.037, 8.852, 13.706], [0.57, 7.251, 15.989], [10.15, 1.664, 15.496], [9.942, 5.413, 17.992], [8.002, 4.547, 16.294]]}, "run_times": ["melt and quench of 2 cells with the learned potential PET-MAD, 64 runs (167 atoms): 2,162 to 5,588 s each on 4 vCPUs (AMD EPYC, Intel Xeon).", "r²SCAN relaxation in VASP, 128 runs (167 atoms): 905 to 18,581 s each on 16 vCPUs (AMD EPYC, Intel Xeon).", "HSE06 single point in VASP, 4 runs (167 atoms): 1,545 to 2,309 s each on 16 vCPUs (AMD EPYC)."]}